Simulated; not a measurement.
{"material": "amorphous Al₀.₉Sc₀.₁O₁.₀₉N₀.₂₇ on Si", "family": "amorphous insulators on silicon, germanium and other cubic channels", "design": {"channel": "Si", "host": "Al", "guest": "Sc", "share": 0.1, "nitrogen": 0.2}, "what": "one cell of amorphous Al₀.₉Sc₀.₁O₁.₀₉N₀.₂₇", "formula": "Al47Sc5N14O57", "method": "Quenched from the melt with the learned potential PET-MAD, which also gave the vibrations, and relaxed with its cell in r²SCAN (our DFT code). The gap with vibrations is from one snapshot, so its difference from the gap at rest is noisy. A gap is at Γ. It passes over one filled level for every 20 anions, and up to as many empty ones that are spread over fewer than ten atoms. Our DFT code is version 0.2.0, and VASP is version 6.6.1, in our patched build r10. PET-MAD gives forces in two ways, as the gradient of its energy and by a quicker direct prediction, which needn't agree with it. This cell was quenched with the gradient, and the glasses in the method's own check against measurements with the direct forces. The optical permittivity is from r²SCAN in VASP.", "check_against_measurements": {"summary": "This method failed its check, against internal photoemission from one group on 12 channels and photoemission from seven groups on silicon. Between channels, a change in the insulator's conduction edge over the channel's valence edge was 0.68 eV off (root mean square), where 0.5 was allowed and predicting no change gives 0.70. A change of insulator was 0.69 eV off for electrons, against 0.64, and 0.87 for holes, against 0.92. Without silica, both were about twice as far off as predicting no change. Against internal photoemission, the conduction edges of insulators other than silica lay 0.5 eV too low on silicon, on average, and 0.5 eV too high on germanium. Barriers for holes were 0.7 eV too high on average, and Al₂O₃'s and HfO₂'s on silicon 0.9 to 2.3 eV too high. Nine of the alloy channels weren't compared, SiGe among them. The channel's gap, which the barrier for electrons subtracts, is unchecked, as are the density, the permittivity and the bonds.", "properties": {}}, "caveats": ["By our own rule, a cell is partly crystallised if its cations' strongest Bragg peak is over half a perfect crystal's. Glassy ones have 0.15 to 0.4 of it, and some lie between.", "The hybrid's gaps of these glasses can miss those of real films by about 2 eV either way. Silica's is 9.9 eV against a measured 8.9 (Afanas'ev and Stesmans, 2000)."], "quench_ps": 13.8, "partly_crystallised": false, "density_g_cm3": 3.068, "optical_permittivity_zz": 3.221, "gap_ev": {"r2scan": 3.855, "hse06": 4.769, "dielectric_dependent_pbe0": 6.04, "dielectric_dependent_pbe0_with_vibrations": 5.79}, "cations": {"Al": {"anions_around": 4.234, "median_bond_angstrom": 1.819}, "Sc": {"anions_around": 5.4, "median_bond_angstrom": 2.111}}, "largest_force_left_ev_angstrom": 0.044, "structure_from_learned_potential": {"lattice_angstrom": [[11.207, 0.0, 0.0], [0.0, 11.207, 0.0], [0.0, 0.0, 11.207]], "sites_fractional": [["O", 0.1755, 0.5043, 0.303], ["O", 0.8394, 0.0366, 0.0863], ["N", 0.2162, 0.8941, 0.5671], ["O", 0.0198, 0.7459, 0.6462], ["Al", 0.6248, 0.2481, 0.6216], ["O", 0.2552, 0.5078, 0.8698], ["Al", 0.9062, 0.2842, 0.2626], ["O", 0.9544, 0.2764, 0.6158], ["Al", 0.4078, 0.4724, 0.8626], ["O", 0.7227, 0.0248, 0.373], ["O", 0.3794, 0.9357, 0.3297], ["O", 0.8329, 0.3909, 0.8252], ["Al", 0.6508, 0.5933, 0.9596], ["N", 0.6097, 0.9399, 0.192], ["Al", 0.3183, 0.8456, 0.6967], ["N", 0.335, 0.1273, 0.5184], ["Al", 0.5835, 0.3145, 0.9864], ["Al", 0.0921, 0.9679, 0.6481], ["Al", 0.1859, 0.4981, 0.0103], ["Al", 0.223, 0.2195, 0.5896], ["Al", 0.5482, 0.6124, 0.7132], ["Sc", 0.9234, 0.9727, 0.9475], ["Al", 0.7506, 0.1277, 0.8112], ["Al", 0.9068, 0.134, 0.6447], ["O", 0.5049, 0.181, 0.7042], ["Al", 0.425, 0.2125, 0.4107], ["Al", 0.0302, 0.7978, 0.1981], ["O", 0.0263, 0.6637, 0.8778], ["Al", 0.8359, 0.7351, 0.2974], ["O", 0.9903, 0.8291, 0.0481], ["N", 0.5676, 0.2713, 0.4696], ["Al", 0.1974, 0.1724, 0.251], ["O", 0.8453, 0.3986, 0.1617], ["N", 0.6545, 0.9916, 0.8087], ["Sc", 0.669, 0.3916, 0.2091], ["O", 0.3065, 0.2799, 0.3227], ["Al", 0.0198, 0.5418, 0.3343], ["Al", 0.3693, 0.5893, 0.5453], ["O", 0.7505, 0.2527, 0.2877], ["O", 0.5831, 0.7658, 0.7303], ["O", 0.5661, 0.2538, 0.1297], ["O", 0.4297, 0.7495, 0.1596], ["Al", 0.9778, 0.4155, 0.8594], ["Al", 0.0955, 0.7686, 0.7926], ["N", 0.9511, 0.6392, 0.2207], ["O", 0.9029, 0.0964, 0.8068], ["O", 0.7883, 0.6861, 0.4388], ["N", 0.0272, 0.4643, 0.0156], ["O", 0.2284, 0.346, 0.0487], ["O", 0.056, 0.4702, 0.7344], ["O", 0.233, 0.1354, 0.919], ["Al", 0.6879, 0.9815, 0.6348], ["Al", 0.7755, 0.9787, 0.2209], ["O", 0.3296, 0.6503, 0.3971], ["O", 0.6619, 0.4028, 0.6276], ["O", 0.5606, 0.5988, 0.5467], ["O", 0.825, 0.8312, 0.8811], ["O", 0.9715, 0.0135, 0.5537], ["N", 0.1818, 0.7799, 0.2593], ["Al", 0.5279, 0.091, 0.8352], ["O", 0.8646, 0.5796, 0.6409], ["Al", 0.2625, 0.6357, 0.252], ["Al", 0.6693, 0.8362, 0.8499], ["Al", 0.331, 0.2289, 0.0111], ["O", 0.1551, 0.322, 0.4902], ["Al", 0.0736, 0.3097, 0.0487], ["Sc", 0.1785, 0.7292, 0.4768], ["Al", 0.9886, 0.0213, 0.387], ["O", 0.9428, 0.1765, 0.3817], ["O", 0.4268, 0.5092, 0.7109], ["N", 0.7436, 0.1385, 0.6392], ["O", 0.446, 0.0996, 0.9699], ["N", 0.5446, 0.9677, 0.5504], ["O", 0.4343, 0.3355, 0.9336], ["O", 0.021, 0.6279, 0.4628], ["Al", 0.554, 0.9465, 0.3669], ["O", 0.1333, 0.1212, 0.6784], ["Al", 0.2664, 0.993, 0.4359], ["Al", 0.8581, 0.729, 0.5792], ["Al", 0.5411, 0.8045, 0.5712], ["Al", 0.6389, 0.6519, 0.3878], ["O", 0.5656, 0.7884, 0.414], ["N", 0.2086, 0.5757, 0.5953], ["O", 0.2549, 0.7634, 0.8183], ["Al", 0.7704, 0.4771, 0.7167], ["Al", 0.433, 0.0584, 0.6291], ["O", 0.6182, 0.4969, 0.3518], ["Al", 0.5873, 0.7883, 0.1434], ["O", 0.6183, 0.7572, 0.9863], ["N", 0.1459, 0.0492, 0.3434], ["Al", 0.9103, 0.7245, 0.956], ["O", 0.2414, 0.3112, 0.7214], ["O", 0.0538, 0.24, 0.1854], ["O", 0.3995, 0.7392, 0.6106], ["Al", 0.3154, 0.8623, 0.2033], ["Al", 0.2134, 0.4709, 0.719], ["O", 0.6891, 0.6999, 0.2331], ["Al", 0.0325, 0.582, 0.6207], ["O", 0.7704, 0.8506, 0.6153], ["N", 0.3845, 0.9795, 0.7695], ["Al", 0.2577, 0.4088, 0.4021], ["O", 0.6686, 0.565, 0.8026], ["O", 0.0437, 0.2705, 0.8973], ["Sc", 0.3539, 0.7174, 0.9829], ["O", 0.8108, 0.6133, 0.0064], ["Al", 0.152, 0.2063, 0.8079], ["O", 0.646, 0.2144, 0.8868], ["Sc", 0.4993, 0.0865, 0.1501], ["O", 0.31, 0.8978, 0.0387], ["Al", 0.6624, 0.1686, 0.3815], ["N", 0.9122, 0.8875, 0.2902], ["O", 0.3942, 0.4399, 0.4798], ["Al", 0.9055, 0.5298, 0.1027], ["Al", 0.3205, 0.002, 0.9195], ["O", 0.3133, 0.1401, 0.1444], ["O", 0.9571, 0.4015, 0.3679], ["O", 0.4775, 0.5964, 0.9263], ["Al", 0.9995, 0.294, 0.4739], ["O", 0.2623, 0.6041, 0.0926], ["O", 0.0705, 0.9232, 0.7998], ["O", 0.6344, 0.4547, 0.0364], ["O", 0.5167, 0.1119, 0.3267], ["Al", 0.5636, 0.4366, 0.4914]]}, "structure_after_r2scan": {"lattice_angstrom": [[11.282, -0.043, -0.021], [-0.043, 11.373, 0.032], [-0.021, 0.032, 10.974]], "sites_fractional": [["O", 0.1749, 0.5038, 0.303], ["O", 0.8397, 0.0336, 0.0857], ["N", 0.2187, 0.8926, 0.5674], ["O", 0.0187, 0.7504, 0.644], ["Al", 0.6234, 0.2505, 0.6215], ["O", 0.2544, 0.5056, 0.868], ["Al", 0.9061, 0.2835, 0.2637], ["O", 0.9634, 0.2668, 0.6213], ["Al", 0.4066, 0.4752, 0.8626], ["O", 0.7226, 0.0251, 0.3733], ["O", 0.3804, 0.9366, 0.3285], ["O", 0.8279, 0.3911, 0.8259], ["Al", 0.6492, 0.5942, 0.9624], ["N", 0.6093, 0.9405, 0.19], ["Al", 0.3205, 0.8445, 0.6981], ["N", 0.3364, 0.1257, 0.5151], ["Al", 0.5839, 0.3158, 0.9847], ["Al", 0.0955, 0.9683, 0.6482], ["Al", 0.1849, 0.4972, 0.0105], ["Al", 0.2274, 0.2177, 0.5883], ["Al", 0.5463, 0.618, 0.7126], ["Sc", 0.9248, 0.9699, 0.9463], ["Al", 0.7509, 0.1282, 0.8119], ["Al", 0.9043, 0.1289, 0.6399], ["O", 0.505, 0.1782, 0.7027], ["Al", 0.4267, 0.2117, 0.4064], ["Al", 0.0305, 0.7963, 0.1989], ["O", 0.0253, 0.6647, 0.875], ["Al", 0.8369, 0.7331, 0.2975], ["O", 0.9914, 0.8278, 0.0462], ["N", 0.5657, 0.2755, 0.4655], ["Al", 0.198, 0.1716, 0.2496], ["O", 0.8447, 0.3983, 0.1625], ["N", 0.6563, 0.9928, 0.81], ["Sc", 0.6695, 0.389, 0.2128], ["O", 0.3092, 0.2805, 0.3195], ["Al", 0.0192, 0.5387, 0.3347], ["Al", 0.3643, 0.589, 0.5509], ["O", 0.7527, 0.2519, 0.291], ["O", 0.5904, 0.7672, 0.7284], ["O", 0.567, 0.2532, 0.1303], ["O", 0.4298, 0.7514, 0.1591], ["Al", 0.9732, 0.41, 0.8577], ["Al", 0.0969, 0.7708, 0.7937], ["N", 0.9509, 0.6378, 0.2198], ["O", 0.9009, 0.0926, 0.8045], ["O", 0.788, 0.6879, 0.4423], ["N", 0.027, 0.4615, 0.0143], ["O", 0.2279, 0.3461, 0.047], ["O", 0.0497, 0.4675, 0.7317], ["O", 0.2322, 0.1371, 0.9175], ["Al", 0.6872, 0.9835, 0.6328], ["Al", 0.775, 0.9764, 0.2218], ["O", 0.3274, 0.6522, 0.4001], ["O", 0.6621, 0.4027, 0.6267], ["O", 0.564, 0.6, 0.5454], ["O", 0.826, 0.8301, 0.8795], ["O", 0.9742, 0.0113, 0.5534], ["N", 0.1817, 0.778, 0.2608], ["Al", 0.5294, 0.0882, 0.8356], ["O", 0.8615, 0.5876, 0.6495], ["Al", 0.2596, 0.6356, 0.2539], ["Al", 0.6722, 0.8386, 0.8499], ["Al", 0.3311, 0.2317, 0.0093], ["O", 0.1587, 0.3196, 0.4877], ["Al", 0.0743, 0.3096, 0.0481], ["Sc", 0.1749, 0.7284, 0.4781], ["Al", 0.9905, 0.0205, 0.3844], ["O", 0.9452, 0.1751, 0.3833], ["O", 0.4283, 0.5128, 0.7084], ["N", 0.7417, 0.1404, 0.6332], ["O", 0.4444, 0.103, 0.968], ["N", 0.5433, 0.9668, 0.549], ["O", 0.4349, 0.3377, 0.9317], ["O", 0.0204, 0.6234, 0.4641], ["Al", 0.5555, 0.9468, 0.3668], ["O", 0.1419, 0.1168, 0.6771], ["Al", 0.2671, 0.9917, 0.4337], ["Al", 0.8552, 0.735, 0.5847], ["Al", 0.5409, 0.806, 0.5707], ["Al", 0.6391, 0.6529, 0.3907], ["O", 0.567, 0.7891, 0.4124], ["N", 0.2052, 0.5817, 0.6021], ["O", 0.2544, 0.7651, 0.8216], ["Al", 0.7659, 0.4813, 0.7189], ["Al", 0.4334, 0.0566, 0.6277], ["O", 0.619, 0.4999, 0.3501], ["Al", 0.5869, 0.7895, 0.1444], ["O", 0.6198, 0.7568, 0.9859], ["N", 0.1466, 0.0474, 0.3408], ["Al", 0.91, 0.7236, 0.9544], ["O", 0.237, 0.3117, 0.7206], ["O", 0.0545, 0.24, 0.1865], ["O", 0.404, 0.7368, 0.6175], ["Al", 0.3153, 0.8608, 0.2041], ["Al", 0.2054, 0.468, 0.718], ["O", 0.69, 0.7023, 0.2324], ["Al", 0.0281, 0.5867, 0.6258], ["O", 0.7735, 0.8586, 0.6147], ["N", 0.3877, 0.9771, 0.771], ["Al", 0.2595, 0.4064, 0.3978], ["O", 0.6632, 0.5647, 0.8033], ["O", 0.0394, 0.2681, 0.8961], ["Sc", 0.3543, 0.7189, 0.9839], ["O", 0.8105, 0.6123, 0.004], ["Al", 0.1469, 0.2056, 0.806], ["O", 0.6466, 0.2137, 0.887], ["Sc", 0.4999, 0.0864, 0.1489], ["O", 0.3102, 0.9003, 0.04], ["Al", 0.6639, 0.1675, 0.385], ["N", 0.9125, 0.8847, 0.2915], ["O", 0.3919, 0.4444, 0.4789], ["Al", 0.9047, 0.5276, 0.1003], ["Al", 0.3187, 0.0055, 0.9202], ["O", 0.3144, 0.1418, 0.1439], ["O", 0.959, 0.3987, 0.3703], ["O", 0.4749, 0.5984, 0.929], ["Al", 0.004, 0.2916, 0.4761], ["O", 0.2616, 0.6037, 0.0926], ["O", 0.0729, 0.9231, 0.8024], ["O", 0.6329, 0.4548, 0.0376], ["O", 0.5193, 0.1103, 0.3285], ["Al", 0.5608, 0.4391, 0.4911]]}, "run_times": ["r²SCAN and HSE06 on the channel's crystal in our DFT code (8 atoms): 26 s on 16 vCPUs (Intel Xeon).", "melt and quench of the insulator on the channel with PET-MAD, 10 runs (242 atoms): 594 to 1,226 s each on 16 vCPUs (AMD EPYC, Intel Xeon).", "r²SCAN relaxation of the stack in our DFT code, 10 runs (242 atoms): 80 to 140 s each on 16 vCPUs (AMD EPYC, Intel Xeon).", "melt, quench and vibrations of the glass with PET-MAD, on its energy's gradient, 6 runs (123 atoms): 3,840 to 4,136 s each on 4 vCPUs (AMD EPYC, Intel Xeon).", "r²SCAN relaxation of the glass in our DFT code, 6 runs (123 atoms): 147 to 683 s each on 16 vCPUs (Intel Xeon).", "levels of the glass in our DFT code, once with HSE06 and twice with dielectric-dependent PBE0, 6 runs (123 atoms): 121 to 881 s each on 16 vCPUs (AMD EPYC, Intel Xeon)."]}